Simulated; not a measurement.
{"formula": "C13H21NaO4", "space_group": "P1", "property": "spin–orbit splittings at the band edges", "method": {"name": "r²SCAN with spin–orbit coupling", "program": "dft", "known_error": "In our tests on 11 semiconductors with no atom heavier than tellurium, r²SCAN's split-off energies were typically 5% under the measured ones (in Carrier and Wei, arXiv:cond-mat/0403409), while its gaps are usually too narrow, and its spin splittings have had only one test against measurement (Sakano et al., arXiv:1205.3005)."}, "notes": ["The bands, and so the gap, were made self-consistent with spin–orbit coupling, with no atom moved.", "Coordinates of k are in the reciprocal axes of the conventional cell.", "The remaining notes are on the crystal's structure and ground state.", "The gap in r²SCAN+rVV10 is typically 20 to 30% too narrow, by our tests."], "caution": "The crystal's structure or ground state is in some doubt; see the notes after the results.", "structure": {"cell": {"a": 5.64, "b": 5.942, "c": 23.288, "alpha": 93.11, "beta": 93.32, "gamma": 118.31}, "sites": [["Na", "1a", -0.0284, 0.0068, -0.0002], ["Na", "1a", 0.3734, 0.2493, 0.1198], ["H", "1a", 0.0047, 0.5164, 0.0071], ["H", "1a", 0.002, 0.4262, 0.07], ["H", "1a", 0.005, 0.7767, 0.8061], ["H", "1a", 0.0255, 0.0141, 0.2028], ["H", "1a", 0.1175, 0.1047, 0.2775], ["H", "1a", 0.2727, 0.8385, 0.6004], ["H", "1a", 0.246, 0.3393, 0.6079], ["H", "1a", 0.3376, 0.2903, 0.2279], ["H", "1a", 0.3385, 0.1571, 0.4503], ["H", "1a", 0.3759, 0.0572, 0.7004], ["H", "1a", 0.3193, 0.0263, 0.8817], ["H", "1a", 0.4106, 0.2033, 0.7896], ["H", "1a", 0.4664, 0.4917, 0.6712], ["H", "1a", 0.3599, 0.7692, 0.1142], ["H", "1a", 0.5114, 0.9184, 0.5156], ["H", "1a", 0.4574, 0.8697, 0.0548], ["H", "1a", 0.4477, 0.4838, 0.0076], ["H", "1a", 0.5494, 0.3215, 0.6184], ["H", "1a", 0.518, 0.7096, 0.2555], ["H", "1a", 0.5509, 0.7661, 0.4524], ["H", "1a", 0.5533, 0.3639, 0.403], ["H", "1a", 0.5813, 0.548, 0.8681], ["H", "1a", 0.6009, 0.331, 0.0225], ["H", "1a", 0.7283, 0.4153, 0.5286], ["H", "1a", 0.728, 0.0545, 0.334], ["H", "1a", 0.828, 0.9367, 0.5054], ["H", "1a", 0.7731, 0.16, 0.8472], ["H", "1a", 0.7417, 0.4801, 0.317], ["H", "1a", 0.8044, 0.2418, 0.9221], ["H", "1a", 0.7726, 0.2291, 0.242], ["H", "1a", 0.8323, 0.9694, 0.895], ["H", "1a", 0.8806, 0.2007, 0.4233], ["H", "1a", 0.9461, 0.5955, 0.4775], ["H", "1a", 0.7852, 0.9266, 0.1013], ["H", "1a", 0.8645, 0.1004, 0.6729], ["H", "1a", 0.8337, 0.4295, 0.7269], ["H", "1a", 0.8947, 0.8935, 0.7203], ["H", "1a", 0.961, 0.8427, 0.5948], ["H", "1a", 1.0418, 0.4196, 0.5234], ["H", "1a", 0.9019, 0.7475, 0.1153], ["H", "1a", 0.9538, 0.8274, 0.3962], ["H", "1a", 1.0218, 0.6624, 0.646], ["C", "1a", 0.0086, 0.0802, 0.7032], ["C", "1a", -0.0151, 0.3444, 0.2343], ["C", "1a", -0.0008, 0.4555, 0.7576], ["C", "1a", -0.018, 0.4536, 0.1763], ["C", "1a", 0.1153, 0.841, 0.6252], ["C", "1a", 0.0791, 0.8015, 0.3656], ["C", "1a", 0.1104, 0.291, 0.7518], ["C", "1a", 0.0958, 0.6519, 0.8022], ["C", "1a", 0.1138, 0.5657, 0.2812], ["C", "1a", 0.1245, 0.1783, 0.2353], ["C", "1a", 0.2322, 0.0745, 0.6695], ["C", "1a", 0.3202, 0.3285, 0.7927], ["C", "1a", 0.3087, 0.6918, 0.8421], ["C", "1a", 0.3831, 0.3212, 0.6403], ["C", "1a", 0.3574, 0.9662, 0.3716], ["C", "1a", 0.3363, 0.8018, 0.9471], ["C", "1a", 0.3922, 0.7331, 0.2864], ["C", "1a", 0.4178, 0.5246, 0.8372], ["C", "1a", 0.4212, 0.9118, 0.8893], ["C", "1a", 0.4887, 0.1773, 0.4202], ["C", "1a", 0.511, 0.9291, 0.3308], ["C", "1a", 0.6518, 0.9367, 0.4833], ["C", "1a", 0.7338, 0.1833, 0.4541], ["C", "1a", 0.7259, 0.0807, 0.8888], ["C", "1a", 0.8705, 0.4169, 0.4983], ["C", "1a", 0.9589, 0.6052, 0.321], ["O", "1a", 0.0946, 0.7285, 0.957], ["O", "1a", 0.1683, 0.4885, 0.1441], ["O", "1a", 0.4212, 0.3214, 0.0212], ["O", "1a", 0.4807, 0.9244, 0.0962], ["O", "1a", 0.508, 0.7854, 0.9816], ["O", "1a", 0.7974, 0.509, 0.1641], ["O", "1a", 0.9207, 0.3665, 0.0302], ["O", "1a", 0.942, 0.9006, 0.095]], "relaxed_in": "r²SCAN+rVV10", "starting_structure": "a measured one from the Crystallography Open Database"}, "values": {"r²SCAN_gap_without_the_coupling_eV": 4.42, "r²SCAN_gap_with_the_coupling_eV": 4.42, "valence_top_at": "zone-boundary point k = (0, 0.5, 0)", "conduction_bottom_at": "zone-boundary point k = (0, 0.5, 0)", "valence_spin_splitting_meV": 0, "valence_spin_splitting_coefficient_α_eV_Å": "under 0.05", "conduction_spin_splitting_meV": 0, "conduction_spin_splitting_coefficient_α_eV_Å": "under 0.05"}, "ground_state": {"method": "r²SCAN+rVV10", "program": "dft", "energy_above_hull_meV_per_atom": 70, "magnetic_order": "none"}, "notes_on_the_results": {"notes": ["Without the coupling, neither edge is a threefold level that lies clear of the other bands, so no split-off energy is given.", "Spins at the valence edge: the band's two branches lie within 1 meV of each other. Near the zone-boundary point k = (0, 0.5, 0) they have no splitting that is linear in k, or one with a coefficient under 0.05 eV Å.", "Spins at the conduction edge: the band's two branches lie within 1 meV of each other. Near the zone-boundary point k = (0, 0.5, 0) they have no splitting that is linear in k, or one with a coefficient under 0.05 eV Å.", "The remaining notes are on the crystal's structure and ground state.", "The crystal's relaxation moved far from the starting structure.", "Its volume ends 7% smaller than in the measured structure from which it began. The calculation leaves out thermal and zero-point expansion."]}, "run_times": {"this_property": ["r²SCAN single point, 2 runs (78 atoms): 19 s (16 k-points) and 55 s (70 k-points) on 16 vCPUs (AMD EPYC).", "r²SCAN single point with band energies, 2 runs (78 atoms, 16 k-points): 39 s (bands at 35 k-points) and 58 s (bands at 86 k-points) on 16 vCPUs (AMD EPYC).", "r²SCAN+SOC single point with band energies (78 atoms, 16 k-points, with a search for the band edges over many further k-points): 3.9 min on 16 vCPUs (AMD EPYC).", "Together these used 1.8 vCPU-hours."]}}